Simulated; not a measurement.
{"formula": "Ca2InGaS5", "space_group": "Cmc2_1", "property": "dielectric response", "method": {"name": "r²SCAN perturbation theory, at 0 K", "program": "dft", "known_error": "In our tests against measurements, in r²SCAN, electronic permittivities of main-group and closed-shell compounds were typically 4% too high (65 crystals), and static ones under 20 were 4% off (85, mostly measured at room temperature)."}, "notes": ["The indices and the reflectance, at normal incidence, hold well below the gap and above the vibrations, and the polarisability is by Clausius and Mossotti's relation. A single permittivity is a mean over directions, and the single index and the reflectance follow from the mean electronic permittivity. The principal indices are listed lowest first, and the birefringence is their spread.", "Tensors have x along a and y in the plane of a and b, and a Born tensor is that of the atom at its site's listed position, with a row for each direction of the field. An element's sites are numbered in the structure's order.", "The listed frequencies are harmonic, at Γ and transverse, with each degenerate set given once. Stability away from Γ wasn't calculated.", "The static permittivity is for a cell that keeps its shape, so it leaves out any part from a piezoelectric strain.", "The remaining notes are on the crystal's structure and ground state.", "The gap in r²SCAN is typically 20 to 30% too narrow, by our tests."], "values": {"static_permittivity": 16.8, "electronic_permittivity": 5.78, "ionic_permittivity": 11.0, "refractive_index": 2.4, "principal_refractive_indices": [2.37, 2.398, 2.446], "birefringence": 0.076, "reflectance_below_the_gap": 0.17, "electronic_polarisability_Å3_per_formula_unit": 28.6, "static_permittivity_tensor": [[14.6, 0, 0], [0, 17.8, 0], [0, 0, 18.0]], "electronic_permittivity_tensor": [[5.98, 0, 0], [0, 5.62, 0], [0, 0, 5.75]], "born_charges_e": [{"site": "Ca1", "mean": 2.61, "tensor": [[2.38, 0, 0], [0, 2.69, 0.21], [0, 0.17, 2.77]]}, {"site": "Ca2", "mean": 2.67, "tensor": [[2.59, 0, 0], [0, 2.67, -0.23], [0, 0.22, 2.76]]}, {"site": "In", "mean": 3.36, "tensor": [[3.98, 0, 0], [0, 3.28, -0.26], [0, -0.19, 2.81]]}, {"site": "Ga", "mean": 2.57, "tensor": [[2.82, 0, 0], [0, 2.68, 0.12], [0, 0.32, 2.21]]}, {"site": "S1", "mean": -2.16, "tensor": [[-2.64, 0, 0], [0, -2.19, -0.17], [0, 0, -1.64]]}, {"site": "S2", "mean": -2.36, "tensor": [[-2.82, 0, 0], [0, -1.88, 0.21], [0, 0.35, -2.38]]}, {"site": "S3", "mean": -2.31, "tensor": [[-2.35, 0, 0], [0, -2.49, -0.23], [0, -0.24, -2.1]]}, {"site": "S4", "mean": -2.28, "tensor": [[-2.14, 0, 0], [0, -2.4, -0.01], [0, -0.06, -2.3]]}, {"site": "S5", "mean": -2.11, "tensor": [[-1.84, 0, 0], [0, -2.36, -0.07], [0, -0.19, -2.13]]}], "infrared_active_frequencies_cm-1": [48, 74, 75, 77, 81, 87, 95, 97, 100, 114, 115, 130, 136, 136, 145, 149, 169, 171, 174, 184, 187, 200, 210, 210, 213, 217, 224, 226, 238, 265, 269, 276, 294, 302, 305, 322, 324, 325, 337, 339, 388, 413], "permittivity_that_each_adds": [1.15, 0.22, 0.07, 0.0, 0.95, 0.2, 0.11, 0.43, 0.14, 0.36, 0.58, 0.17, 0.03, 0.01, 0.05, 0.5, 0.61, 0.19, 0.05, 0.09, 0.14, 0.43, 1.44, 1.04, 0.22, 0.49, 0.06, 0.5, 0.24, 0.05, 0.01, 0.02, 0.01, 0.03, 0.0, 0.01, 0.21, 0.05, 0.07, 0.01, 0.09, 0.01], "other_optical_frequencies_cm-1": [54, 92, 94, 112, 124, 190, 200, 228, 325], "highest_polar_longitudinal_frequency_cm-1": 415}, "structure": {"cell": {"a": 3.775, "b": 17.378, "c": 11.868}, "sites": [["Ca", "4a", 0, 0.1084, 0], ["Ca", "4a", 0, 0.1234, 0.3584], ["In", "4a", 0, 0.2175, 0.6403], ["Ga", "4a", 0, 0.4418, 0.2315], ["S", "4a", 0, 0.0451, 0.6221], ["S", "4a", 0, 0.2829, 0.9905], ["S", "4a", 0, 0.3153, 0.2895], ["S", "4a", 0, 0.3603, 0.6723], ["S", "4a", 0, 0.5006, 0.3976]], "relaxed_in": "r²SCAN", "starting_structure": "a calculated one from the Alexandria database"}, "ground_state": {"method": "r²SCAN", "program": "dft", "energy_above_hull_meV_per_atom": 37, "magnetic_order": "none"}, "notes_on_the_results": {"notes": ["Of the 11.0 that the ions add to the mean permittivity, 1.44 comes from the vibration at 210 cm⁻¹ (kinetic energy 61% S and 38% Ca), 1.15 from that at 48 cm⁻¹ (43% In, 28% S, 16% Ga and 13% Ca) and 1.04 from that at 210 cm⁻¹ (63% S, 23% Ca and 12% In). The polar vibrations' mean frequency, weighted by what each adds and taken over inverse squares, is 103 cm⁻¹.", "The lowest optical vibration's kinetic energy is 43% In, 28% S, 16% Ga and 13% Ca, and the highest one's 67% S and 32% Ga."]}, "run_times": {"this_property": ["r²SCAN DFPT Γ-point phonons, permittivity and Born charges with their ground state (18 atoms, 81 k-points, further k-points of its own for the field's response): 1.9 min on 16 vCPUs (Intel Xeon)."]}}